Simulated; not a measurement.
{"guest": "Ge", "face": "Ir(100)", "about": "Ge in place of Ir, from the face inwards. That bears on whether it gathers at the face of a growing film of Ir, or is buried in it. The real clean face rebuilds into a denser layer, for which this cell has no room.", "method": "Plane-wave PAW DFT in VASP 6.6.1, with its usual datasets at 450 eV. rev-vdW-DF2 made the structures, from the proposals of the learned potential PET-MAD. RPBE, BEEF-vdW and r²SCAN+rVV10 are single points on those, with all lengths scaled to each one's own lattice. The face is an ideal one, in a small cell with no other defect, and energies are electronic unless they say otherwise. The slab is Ir48, 9.6 Å thick with its lowest 16 atoms held, in a cell of 0.60 nm² by 23.2 Å. Its k-mesh is 3×3 for structures and 5×5 for energies, which are extrapolated from a Gaussian smearing of 0.2 eV, and have a dipole correction. The slab's runs have no spin, and each state was tested for a magnet from one start in rev-vdW-DF2. Against rev-vdW-DF2's, lengths are +0.7% in RPBE, +0.6% in BEEF-vdW, -0.4% in r²SCAN+rVV10. The guest is counted from solid Ge, and the atom that it replaces from solid Ir.", "search": "One Ir atom was replaced in each of 3 of its planes. At each site, PET-MAD relaxed 32 starts up to 1.5 Å off the site, and DFT the lowest one or two that stayed within 2.4 Å of it and left the other atoms on theirs. Any structure in which whole planes of the film had slid was set aside, even if lower, since these values are for the unfaulted film. The guest may be lower between the atoms, on top of the face, or where a neighbour has filled the site, none of which is sought here, and nor is any barrier.", "known_errors": ["Our check against measurements, mostly quoted ones, had only lone atoms in pure metals, with no halogen and only two on a lattice site. It added the interstitials' zero-point energies. For the deepest H's energy against the enthalpy of solution in the bulk, in 14 cases (H), rev-vdW-DF2 was off by a mean 0.11 eV (24% of their mean size), and by 21% in the changes between them, which met our mark. The first figure is 42% in RPBE, 52% in BEEF-vdW and 23% in r²SCAN+rVV10. For the face's state against the deepest, beside the enthalpy of segregation, in 15 cases (C, S, Si and H), rev-vdW-DF2 was off by a mean 0.29 eV (23% of their mean size), and by 56% in the changes between them, which missed our mark. The first figure is 25% in RPBE, 25% in BEEF-vdW and 30% in r²SCAN+rVV10. Those on a lattice site were off by 0.70 eV (50%) and 0.75 eV (79%), against measurements that we had marked beforehand as weak.", "In random samples, the differences between a case's states and tops moved by a mean 0.01 eV (1% of their mean size) and at most 0.10 eV, in 174 cases, with two more k-points each way in rev-vdW-DF2. Lone atoms' formation energies then moved by a mean 0.01 eV (1% of their mean size) and at most 0.14 eV, in 171 cases. The Bader charges' grid wasn't tested.", "Our DFT code, a second code with its own datasets, differed on the energies between states and tops by a mean 0.02 eV (1% of their mean size) and at most 0.14 eV, in 122 cases, and in r²SCAN+rVV10 by a mean 0.02 eV (1% of their mean size) and at most 0.15 eV, in 122 cases. It didn't repeat the formation energies.", "On lattice sites, a larger slab moved those differences in rev-vdW-DF2 by a mean 0.11 eV (13% of their mean size) and at most 0.53 eV, in 18 cases, and the formation energies by a mean 0.09 eV (5% of their mean size) and at most 0.59 eV, in 20 cases.", "Between the atoms, a larger slab moved those differences in rev-vdW-DF2 by a mean 0.08 eV (4% of their mean size) and at most 0.37 eV, in 9 cases, and the formation energies by a mean 0.05 eV (4% of their mean size) and at most 0.20 eV, in 9 cases.", "With three times the starts, on the same potential, 1 of 119 states and 1 of 15 tops were new or over 0.05 eV lower."], "sites": [{"site_under_the_outermost_atoms_Å": 0.0, "the_guest_lies": "in the site", "formation_energy_eV": {"rev-vdW-DF2": -1.19, "RPBE": -1.06, "BEEF-vdW": -1.14, "r²SCAN+rVV10": -1.22, "range": "0.16 eV, 14% of their mean size", "signs": "agree"}, "energy_over_that_at_3.8_Å_eV": {"rev-vdW-DF2": -1.79, "RPBE": -1.6, "BEEF-vdW": -1.65, "r²SCAN+rVV10": -1.7, "range": "0.19 eV, 11% of their mean size", "signs": "agree"}, "in_rev-vdW-DF2": {"move_off_the_site_Å": 0.24, "height_over_the_clean_face's_outermost_atoms_Å": 0.24, "nearest_neighbours_Å": {"Ir": [2.77, 2.77, 2.77, 2.77, 2.82, 2.82, 2.82, 2.82]}, "bader_charge_e": 0.45, "largest_move_of_a_film_atom_Å": 0.03, "it_and_its_neighbours_Å": "Ge 0.00 0.00 0.24; Ir -1.95 -1.95 0.01; Ir -1.95 1.95 0.01; Ir 1.95 1.95 0.01; Ir 1.95 -1.95 0.01; Ir 0.00 -1.93 -1.82; Ir 0.00 1.93 -1.82; Ir -1.93 0.00 -1.82; Ir 1.93 0.00 -1.82"}}, {"site_under_the_outermost_atoms_Å": 1.8, "the_guest_lies": "in the site", "formation_energy_eV": {"rev-vdW-DF2": 0.48, "RPBE": 0.43, "BEEF-vdW": 0.38, "r²SCAN+rVV10": 0.34, "range": "0.14 eV, 34% of their mean size", "signs": "agree"}, "energy_over_that_at_3.8_Å_eV": {"rev-vdW-DF2": -0.12, "RPBE": -0.12, "BEEF-vdW": -0.14, "r²SCAN+rVV10": -0.14, "range": "0.02 eV, 15% of their mean size", "signs": "agree"}, "in_rev-vdW-DF2": {"move_off_the_site_Å": 0.01, "height_over_the_clean_face's_outermost_atoms_Å": -1.83, "nearest_neighbours_Å": {"Ir": [2.63, 2.63, 2.63, 2.63, 2.73, 2.73, 2.73, 2.73, 2.77, 2.77, 2.77, 2.77]}, "bader_charge_e": 0.77, "largest_move_of_a_film_atom_Å": 0.04, "it_and_its_neighbours_Å": "Ge 0.00 0.00 -1.83; Ir -1.90 0.00 -0.02; Ir 0.00 1.90 -0.02; Ir 1.90 0.00 -0.02; Ir 0.00 -1.90 -0.02; Ir 1.93 0.00 -3.76; Ir 0.00 1.93 -3.76; Ir 0.00 -1.93 -3.76; Ir -1.93 0.00 -3.76; Ir 1.96 1.96 -1.83; Ir -1.96 -1.96 -1.83; Ir 1.96 -1.96 -1.83; Ir -1.96 1.96 -1.83"}}, {"site_under_the_outermost_atoms_Å": 3.8, "the_guest_lies": "in the site", "formation_energy_eV": {"rev-vdW-DF2": 0.59, "RPBE": 0.55, "BEEF-vdW": 0.52, "r²SCAN+rVV10": 0.48, "range": "0.11 eV, 21% of their mean size", "signs": "agree"}, "in_rev-vdW-DF2": {"move_off_the_site_Å": 0.01, "height_over_the_clean_face's_outermost_atoms_Å": -3.78, "nearest_neighbours_Å": {"Ir": [2.72, 2.72, 2.73, 2.73, 2.75, 2.75, 2.75, 2.75, 2.76, 2.76, 2.76, 2.76]}, "bader_charge_e": 0.64, "largest_move_of_a_film_atom_Å": 0.03, "it_and_its_neighbours_Å": "Ge 0.00 0.00 -3.78; Ir 1.94 0.00 -5.70; Ir 0.00 -1.94 -5.70; Ir 0.00 1.94 -5.70; Ir -1.94 0.00 -5.70; Ir 0.00 -1.92 -1.81; Ir -1.92 0.00 -1.81; Ir 1.92 0.00 -1.81; Ir 0.00 1.92 -1.81; Ir -1.95 1.95 -3.76; Ir -1.95 -1.95 -3.76; Ir 1.95 1.95 -3.76; Ir 1.95 -1.95 -3.76"}}], "doubts": ["Some of these results are doubtful; see the notes after them."], "notes_on_the_results": {"doubts": ["The state at 1.8 Å isn't the lowest that was found. A structure with the guest over 2.4 Å from the site lies 1.02 eV lower, in rev-vdW-DF2 on the structures' mesh, and such structures weren't sought for themselves."]}, "run_times": ["rev-vdW-DF2 single points on a crystal at several volumes in VASP, 2 runs (1 to 2 atoms): 359 to 756 s each on 16 vCPUs (AMD EPYC).", "RPBE single points on a crystal at several volumes in VASP, 2 runs (1 to 2 atoms): 35 to 40 s each on 16 vCPUs (AMD EPYC).", "BEEF-vdW single points on a crystal at several volumes in VASP, 2 runs (1 to 2 atoms): 226 to 414 s each on 16 vCPUs (AMD EPYC, Intel Xeon).", "r²SCAN+rVV10 single points on a crystal at several volumes in VASP, 2 runs (1 to 2 atoms): 80 to 207 s each on 16 vCPUs (AMD EPYC).", "a search with the learned potential PET-MAD, 4 runs (48 atoms): 39 to 102 s each on 16 vCPUs (AMD EPYC).", "rev-vdW-DF2 relaxation of a slab in VASP, with the learned potential PET-MAD choosing the steps, 7 runs (48 atoms): 438 to 837 s each on 16 vCPUs (AMD EPYC, Intel Xeon).", "rev-vdW-DF2 single point on a slab in VASP, with Bader's charges by critic2, 4 runs (48 atoms): 320 to 961 s each on 16 vCPUs (AMD EPYC).", "RPBE, BEEF-vdW and r²SCAN+rVV10 single points on a slab in VASP, 4 runs (48 atoms): 2,249 to 4,113 s each on 16 vCPUs (AMD EPYC, Intel Xeon).", "rev-vdW-DF2 test for spin in VASP, 4 runs (48 atoms): 712 to 1,323 s each on 16 vCPUs (AMD EPYC, Intel Xeon)."]}